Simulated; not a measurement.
{"formula": "Cs3CoO3", "space_group": "Cmcm", "property": "relaxed structure and formation energy", "method": {"name": "r²SCAN+U+rVV10 (U = 2.3 eV on Co)", "program": "dft", "known_error": "On oxides and halides with a U in our tests, it missed measured formation enthalpies by 0.03 eV per atom and volumes by 2% on average. Its competing phases and elements may have used any of our builds. Put on one zero, their energies agreed within 0.13 meV per atom in nine of ten, but about one magnetic run in fifty ended in another state."}, "notes": ["A learned potential took the relaxation's first steps, and DFT finished it. No distortion of lower symmetry was looked for, except any that an order of spins or orbitals brings, so the crystal may be unstable against one.", "The hull is built from a list of measured and predicted phases of these elements, in the same method. Most of those were relaxed by a learned potential and then loosely by DFT, which in a few left the potential's cell as it was.", "The energies of the metals with a U, and of O₂, F₂ and Cl₂, each have a shift that is fitted to measured formation enthalpies.", "A label such as Cs1 counts that element's sites, in the structure's order.", "The formation energy is relative to bcc Cs, Co's fitted energy and O₂'s fitted energy.", "Its gap is called direct or indirect in the zone of the magnetic cell, which is twice as large as the crystal's primitive cell and folds its bands.", "In our tests on oxides, the gap in r²SCAN with a U missed measured ones by 0.5 eV on average, and was about as often too wide as too narrow.", "r²SCAN+U+rVV10 can choose the wrong magnetic order, or give one to a crystal that really has none."], "caution": "Some of these results are doubtful; see the notes after them.", "structure": {"cell": {"a": 9.56, "b": 11.838, "c": 6.058}, "sites": [["Cs", "4c", 0, 0.1073, 0.25], ["Cs", "8g", 0.2002, 0.3871, 0.25], ["Co", "4c", 0, 0.7089, 0.25], ["O", "4c", 0, 0.8605, 0.25], ["O", "8g", 0.1653, 0.6424, 0.25]], "relaxed_in": "r²SCAN+U+rVV10 (U = 2.3 eV on Co)", "before_relaxation": {"source": "a calculated one from the Alexandria database", "space_group": "P2_1/m", "cell": {"a": 7.688, "b": 6.148, "c": 7.998, "beta": 100.09}, "sites": [["Cs", "2e", 0.1015, 0.25, 0.3023], ["Cs", "2e", 0.6391, 0.25, 0.4258], ["Cs", "2e", 0.6678, 0.25, 0.9246], ["Co", "2e", 0.1989, 0.25, 0.7755], ["O", "2e", 0.2873, 0.25, 0.9957], ["O", "2e", 0.3588, 0.25, 0.6347], ["O", "2e", 0.9704, 0.25, 0.6862]]}}, "values": {"formation_energy_eV_per_atom": -1.424, "energy_above_hull_meV_per_atom": 0, "band_gap_eV": 2.29, "gap_is_direct": true, "least_direct_gap_eV": 2.29, "density_g_per_cm3": 4.9, "volume_Å3_per_atom": 24.49, "magnetic_order": "antiferromagnetic", "kind_of_order_is_decided_in_this_method": true, "net_moment_μB_per_formula_unit": 0.0, "dimensions_of_bonding": 3, "is_polar": false, "nearest_neighbours_Å": {"Co–O": 1.77, "Cs–O": 2.88}, "neighbours": {"Cs1": "5 O (1 at 2.92, 2 at 3.05 and 2 at 3.23 Å) [CsO₅ square pyramid]", "Cs2": "5 O at 2.88 to 3.17 Å", "Co": "3 O (2 at 1.77 and 1 at 1.79 Å) [CoO₃ trigonal plane]", "O1": "1 Co at 1.79 Å and 5 Cs (2 at 2.88, 1 at 2.92 and 2 at 3.05 Å)", "O2": "1 Co at 1.77 Å and 5 Cs at 3.04 to 3.23 Å"}, "shortest_distances_of_other_pairs_Å": {"Cs–Co": 3.56, "Cs–Cs": 3.83}, "lowest_mixture_of_other_formulas": [{"formula": "Cs7Co2O6", "space_group": "C2", "share_of_atoms": 0.429, "formation_energy_eV_per_atom": -1.373, "structure_is_by_analogy": true}, {"formula": "Cs4Co2O5", "space_group": "C2/c", "share_of_atoms": 0.314, "formation_energy_eV_per_atom": -1.427, "structure_is_by_analogy": true}, {"formula": "Cs4CoO4", "space_group": "P2_1/c", "share_of_atoms": 0.257, "formation_energy_eV_per_atom": -1.43, "structure_is_by_analogy": true}], "energy_above_that_mixture_meV_per_atom": -19}, "notes_on_the_results": {"notes": ["The crystal's relaxation began in space group P2_1/m with 14 atoms in the primitive cell, and ended within 0.03 Å of the higher symmetry of space group Cmcm.", "Another structure of this formula, one built by analogy with a form of Na₃CoO₃, in space group P-1, is level with the crystal, and its volume is about 4% smaller.", "Occupations of the d shells' natural orbitals, out of 1 for each spin, with U = 2.3 eV on Co: Co, majority 1.00 × 2, 0.99 × 2, 0.96 and minority 0.92, 0.39, 0.38, 0.25, 0.19.", "The electrons with a U may settle in several states, and this is the lowest that a search found in this cell."]}, "run_times": {"relaxation_and_ground_state": ["The learned potential PET-OMat, first guess at the structure, which DFT may not use (14 atoms): 11 s on 4 vCPUs (AMD EPYC).", "r²SCAN+U+rVV10 single point, 8 runs (14 atoms): from 5 s (24 k-points, light settings) to 27 s (32 k-points, spin-polarised) on 4 vCPUs, summing to 2.5 min.", "r²SCAN+U+rVV10 single point, 8 runs (28 atoms, spin-polarised): from 5 s (12 k-points, light settings) to 57 s (60 k-points) on 16 vCPUs, summing to 2.0 min.", "r²SCAN+U+rVV10 search for the lowest filling of the orbitals, 2 runs (spin-polarised, light settings): 32 s (28 atoms, 4 k-points) and 35 s (14 atoms, 8 k-points) on 4 vCPUs.", "r²SCAN+U+rVV10 relaxation, 7 runs: from 10 s (14 atoms, 54 k-points, 2 steps) to 34 s (28 atoms, 12 k-points, spin-polarised, 6 steps) on 16 vCPUs, summing to 2.4 min.", "r²SCAN+U+rVV10 single point with band energies, 2 runs (28 atoms, 60 k-points, spin-polarised): 60 s (bands at 95 k-points) and 62 s (bands at 29 k-points) on 16 vCPUs.", "Together these used 2.0 vCPU-hours."]}}